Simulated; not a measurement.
{"formula": "NiIn2TiO6", "space_group": "R3", "property": "band gap and magnetic moments under pressure", "method": {"name": "r²SCAN+U (U = 2.4 eV on Ni and 1.4 eV on Ti), from cells of slightly less and more volume with the shape and atoms relaxed, at 0 K", "program": "dft", "known_error": "In our tests of r²SCAN on nine mostly stiff crystals without moments, the gap's dE/d ln V was on average 1.0 eV from the measured one and its dE/dP 7 meV per GPa, though a soft crystal's error per GPa can be many times that, and those tests say nothing of a magnet's slopes."}, "notes": ["The remaining notes are on the crystal's structure and ground state.", "In our tests on oxides of divalent Mn or Ni, the gap in r²SCAN with a U was mostly too narrow, by up to 1.8 eV.", "r²SCAN+U can choose the wrong magnetic order, or give one to a crystal that really has none."], "caution": "Some of these results are doubtful; see the notes after them.", "structure": {"cell": {"a": 5.286, "c": 14.035}, "sites": [["Ni", "3a", 0, 0, 0], ["In", "3a", 0, 0, 0.2158], ["In", "3a", 0, 0, 0.7115], ["Ti", "3a", 0, 0, 0.4989], ["O", "9b", 0.0052, 0.3776, 0.7682], ["O", "9b", 0.0259, 0.722, 0.5975]], "relaxed_in": "r²SCAN+U (U = 2.4 eV on Ni and 1.4 eV on Ti)", "starting_structure": "a calculated one from the Alexandria database"}, "values": {"gap_slope_with_pressure_meV_per_GPa": null, "gap_slope_with_log_volume_eV": null, "least_direct_gap_slope_with_log_volume_eV": null, "log_moment_slope_with_log_volume": 0.03, "hydrostatic_bulk_modulus_GPa": 174}, "ground_state": {"method": "r²SCAN+U", "program": "dft", "energy_above_hull_meV_per_atom": 48, "band_gap_eV": 2.91, "magnetic_order": "antiferromagnetic"}, "notes_on_the_results": {"notes": ["With 2% less and more volume (steps of 0.02 in ln V), and the shape and atoms relaxed, in the same magnetic order, the pressure changes by +3.63 and −3.33 GPa, which is a bulk modulus of 174 GPa. Each 1% of volume changes a by 0.25% and c by 0.50%.", "The r²SCAN+U gap changes by +25 meV when squeezed and by −39 meV when stretched. Those make no single slope. The squeezed side alone gives a dE/d ln V of −1.24 eV and the stretched side −1.93, and neither counts as a result.", "The least direct gap changes by +28 meV when squeezed and by −41 meV when stretched. Those make no single slope. The squeezed side alone gives a dE/d ln V of −1.38 eV and the stretched side −2.06, and neither counts as a result.", "The integral of the spin density's size, which is 0.20 μB per atom, changes by −0.07% when squeezed and by +0.06% when stretched, so d ln m/d ln V is 0.03."]}, "run_times": {"this_property": ["r²SCAN+U relaxation in a fixed cell, 5 runs (20 atoms, 196 k-points, spin-polarised): from 23 s (3 steps) to 47 s (4 steps) on 16 vCPUs, summing to 2.9 min.", "r²SCAN+U single point with band energies, 3 runs (20 atoms, 196 k-points, bands at 28 k-points, spin-polarised): 12 to 28 s each on 16 vCPUs, summing to 52 s.", "Together these used 59 vCPU-minutes."]}}